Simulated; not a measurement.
{"formula": "Ba2SnGe", "space_group": "Amm2", "property": "Bader charges", "method": {"name": "r²SCAN, with Bader's analysis of the density", "program": "our DFT code", "known_error": "In our tests on over 100 crystals, our DFT code's and VASP's mean charges of an element differed by 0.01 e in the median, and by about 0.3 e at most, in perchlorates, where our DFT code's match a calculation with all the electrons."}, "notes": ["A Bader charge is not an oxidation state: in a salt it's usually smaller, and in an alloy it also counts how the atoms share the space.", "Our own script averages the atoms' charges, and gives any maximum of the density on a bond between two like atoms of a non-metal or metalloid to those atoms.", "Electrons between the atoms, as in an electride, count as an atom's unless the density has a maximum there.", "The values leave out spin–orbit coupling."], "values": {"mean_charges_e": {"Ba": 1.16, "Sn": -1.06, "Ge": -1.27}, "mean_basin_volumes_Å3": {"Ba": 32.2, "Sn": 42.6, "Ge": 39.2}}, "structure": {"cell": {"a": 4.515, "b": 5.252, "c": 12.342}, "sites": [["Ba", "2a", 0, 0, 0], ["Ba", "2b", 0.5, 0, 0.2725], ["Sn", "2a", 0, 0, 0.7005], ["Ge", "2b", 0.5, 0, 0.5632]], "relaxed_in": "r²SCAN", "starting_structure": "a calculated one from the Open Quantum Materials Database"}, "ground_state": {"method": "r²SCAN", "program": "our DFT code", "energy_above_hull_meV_per_atom": 17, "magnetic_order": "none"}, "run_times": {"this_property": ["Our DFT code, r²SCAN single point with Bader charges (4 atoms, 1,408 k-points): 40 s on 4 vCPUs (AMD EPYC)."]}}